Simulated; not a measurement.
{"material": "amorphous In₆₅Al₃₅ oxide", "family": "amorphous oxide semiconductors", "design": {"base": "In", "second": "Al", "second_percent": 35, "third": null, "third_percent": 0, "fourth": null, "fourth_percent": 0}, "nominal_atomic_percent": {"Al": 14.0, "In": 26.0, "O": 60.0}, "method": "One cell of this glass, which learned potentials quenched from the melt and DFT then relaxed. One cell's values scatter about the glass's. Springs kept the hot anions from pairing. So fast a quench leaves more disorder than a real glass has, and the composition may really crystallise or unmix. VASP then calculated the cells in r²SCAN+rVV10 at one k-point, without spin. A cell counts as relaxed if no force is over 0.15 eV/Å. A learned potential proposes how the ions follow a strain or a field, and directions in which it slides are pinned. That can leave one cell's modulus a fifth too high. The moduli are Voigt's averages, an upper bound. Neighbours are counted within 1.32 times the cation's usual distance to its three nearest anions, and their means are over the cations. The mean bond length averages each kind of bond's median. The formation energy is from the elements' crystals and molecules, whose runs had their own cutoff and k-meshes, with no correction. The electrons' responses are plain r²SCAN's. The spectrum is of independent electrons on a finer mesh, with the empty bands raised by HSE06's shift. Tauc's line is fitted where α is 30,000 to 200,000 per cm, and no gap is given where it ends well below the cells' lowest transitions. The index is at 633 nm, from ε∞ in a finite field, with that spectrum's dispersion.", "check_against_measurements": {"summary": "Against measurements on dense films and bulk glasses of oxides and oxynitrides, this method's mean error, and its root-mean-square error in a change, were: density 1% low and 5% (45 cases); Young's modulus 18% low and 21% (29 cases); index 1% high and 3% (34 cases); dielectric constant κ 3% low and 37% (76 cases); Tauc gap 13% low and 23% (31 cases, and 1 with no value). Over amorphous materials of all sorts, they were 1% high and 2% for 50 bond lengths, and 1% high and 13% for 53 coordination numbers. No formation energy or thermal conductivity was compared.", "properties": {"density": {"bar": "met", "least_change_taken_as_resolved": "12%"}, "Young's modulus": {"bar": "missed, with an error in a change of 21% (23% among films), against a bar of 11% and 64% for predicting no change", "least_change_taken_as_resolved": "26%"}, "refractive index": {"bar": "missed, with an error in a change of 4.1% among films, against a bar of 3.5% and 19% for predicting no change", "least_change_taken_as_resolved": "7%"}, "dielectric constant κ": {"bar": "missed, with an error in a change of 37% (45% among films), against a bar of 15% and 90% for predicting no change", "least_change_taken_as_resolved": "57%"}, "mean bond length": {"bar": "missed, with an error in a change of 2.7% among films, against a bar of 2% and 22% for predicting no change", "least_change_taken_as_resolved": "4%"}, "mean coordination number": {"bar": "missed, with an error in a change of 13% (15% among films), against a bar of 10% and 69% for predicting no change", "least_change_taken_as_resolved": "17%"}}}, "atoms_in_the_cell": {"Al": 14, "In": 26, "O": 60}, "density_g_per_cm3": 5.819, "youngs_modulus_gpa": 118.484, "mean_coordination": 5.325, "mean_bond_length_angstrom": 2.06, "formation_energy_ev_per_atom": -2.269, "static_dielectric_constant": 14.295, "refractive_index": 1.976, "bulk_modulus_gpa": 97.665, "shear_modulus_gpa": 45.648, "electronic_dielectric_constant": 3.742, "hse06_gap_between_levels_at_gamma_ev": 2.699, "failures": [], "structure_from_the_learned_potential": {"cubic_cell_side_angstrom": 10.737, "positions_angstrom": {"Al": [[6.604, 3.637, 7.736], [7.157, 1.956, 9.924], [3.891, 2.787, 0.727], [8.904, 9.619, 5.908], [2.042, 3.182, 3.274], [6.728, 4.385, 1.173], [6.181, 0.296, 7.045], [0.32, 1.384, 5.14], [3.053, 0.077, 6.415], [1.238, 5.728, 4.125], [6.47, 9.256, 2.037], [8.554, 9.241, 8.622], [4.373, 1.417, 4.165], [6.428, 1.586, 2.078]], "In": [[3.078, 8.178, 0.39], [7.984, 7.19, 0.268], [1.642, 4.915, 0.627], [3.468, 7.62, 7.351], [1.55, 4.156, 7.478], [6.672, 4.296, 4.415], [2.205, 0.39, 1.326], [8.868, 0.43, 0.855], [4.534, 5.667, 9.638], [7.67, 1.189, 4.497], [0.076, 7.545, 6.058], [5.659, 9.503, 9.672], [4.918, 6.593, 2.455], [5.621, 8.601, 4.958], [0.853, 9.917, 8.695], [0.062, 8.604, 1.106], [3.786, 1.675, 8.749], [9.571, 3.557, 2.81], [2.496, 9.258, 3.995], [9.453, 4.422, 6.01], [9.109, 1.605, 7.552], [3.89, 4.36, 5.758], [8.641, 6.843, 3.639], [9.449, 3.975, 9.914], [0.097, 6.699, 9.046], [7.23, 6.709, 7.486]], "O": [[7.93, 9.257, 1.021], [3.282, 5.599, 7.702], [1.497, 7.397, 4.557], [1.857, 4.733, 5.423], [1.918, 8.95, 2.05], [7.555, 3.538, 10.671], [3.371, 2.823, 4.322], [4.924, 5.351, 4.069], [1.881, 4.888, 2.753], [10.648, 5.743, 7.088], [5.944, 2.231, 3.758], [6.252, 5.2, 8.552], [5.91, 2.384, 8.777], [3.84, 1.193, 0.003], [10.216, 5.395, 4.127], [6.685, 0.855, 0.436], [2.406, 2.575, 1.655], [9.537, 8.474, 4.707], [7.303, 10.564, 8.554], [7.248, 1.64, 6.577], [3.579, 6.218, 0.896], [8.512, 3.183, 4.646], [0.024, 10.716, 1.37], [2.01, 9.806, 10.379], [4.778, 10.564, 8.089], [5.476, 3.117, 1.442], [6.44, 10.708, 2.99], [5.502, 7.495, 6.651], [5.15, 8.945, 0.88], [2.167, 0.507, 7.876], [10.469, 3.96, 1.018], [1.169, 6.985, 0.058], [4.192, 7.805, 9.312], [10.735, 2.569, 6.54], [7.702, 4.806, 2.592], [9.519, 0.431, 5.106], [7.224, 8.095, 9.246], [3.464, 0.344, 3.078], [5.809, 3.876, 6.231], [8.44, 3.682, 7.839], [9.756, 10.341, 7.532], [9.492, 7.113, 1.742], [9.941, 8.884, 9.746], [0.496, 2.458, 3.742], [8.958, 6.018, 9.569], [1.656, 0.225, 5.248], [3.43, 3.972, 10.265], [0.712, 4.535, 9.342], [4.278, 8.289, 3.47], [8.247, 1.84, 2.331], [3.165, 2.902, 7.247], [6.78, 7.829, 3.155], [7.089, 9.931, 5.78], [8.801, 8.165, 7.167], [6.214, 6.002, 0.704], [7.877, 5.87, 5.535], [3.389, 9.123, 5.967], [4.652, 0.684, 5.759], [1.251, 8.049, 7.757], [8.974, 1.673, 9.705]]}}, "structure_relaxed_by_dft": {"cubic_cell_side_angstrom": 10.725, "positions_angstrom": {"Al": [[6.589, 3.651, 7.731], [7.172, 1.789, 9.808], [3.898, 2.757, 0.708], [8.882, 9.609, 5.927], [2.034, 3.16, 3.235], [6.73, 4.329, 1.118], [6.148, 0.346, 7.043], [0.33, 1.391, 5.121], [3.039, 0.086, 6.413], [1.239, 5.731, 4.109], [6.518, 9.237, 2.051], [8.527, 9.284, 8.647], [4.361, 1.43, 4.169], [6.416, 1.563, 2.066]], "In": [[3.042, 8.143, 0.382], [7.946, 7.183, 0.268], [1.63, 4.9, 0.607], [3.476, 7.632, 7.365], [1.555, 4.198, 7.48], [6.672, 4.283, 4.392], [2.219, 0.367, 1.32], [8.895, 0.452, 0.867], [4.522, 5.654, 9.627], [7.667, 1.182, 4.487], [0.096, 7.561, 6.053], [5.608, 9.542, 9.719], [4.918, 6.579, 2.423], [5.625, 8.579, 4.962], [0.84, 9.932, 8.7], [0.027, 8.584, 1.144], [3.767, 1.705, 8.732], [9.555, 3.559, 2.801], [2.507, 9.243, 3.988], [9.443, 4.434, 5.998], [9.136, 1.628, 7.51], [3.891, 4.366, 5.732], [8.631, 6.826, 3.647], [9.41, 3.955, 9.896], [0.063, 6.716, 9.036], [7.231, 6.713, 7.501]], "O": [[7.99, 9.245, 1.06], [3.262, 5.622, 7.742], [1.462, 7.415, 4.509], [1.873, 4.8, 5.441], [1.916, 8.927, 2.042], [7.517, 3.433, 10.599], [3.341, 2.823, 4.31], [4.916, 5.312, 4.022], [1.866, 4.867, 2.74], [10.618, 5.765, 7.083], [5.931, 2.217, 3.748], [6.238, 5.203, 8.542], [5.903, 2.348, 8.717], [3.874, 1.155, 10.718], [10.208, 5.383, 4.119], [6.682, 0.806, 0.44], [2.405, 2.547, 1.626], [9.503, 8.468, 4.716], [7.298, 10.675, 8.64], [7.266, 1.636, 6.551], [3.549, 6.173, 0.88], [8.511, 3.177, 4.638], [0.05, 10.702, 1.396], [2.049, 9.816, 10.343], [4.771, 10.552, 8.09], [5.468, 3.086, 1.439], [6.468, 10.68, 3.013], [5.495, 7.46, 6.646], [5.176, 8.884, 0.931], [2.152, 0.53, 7.867], [10.443, 3.956, 1.007], [1.138, 6.985, 0.067], [4.195, 7.819, 9.325], [0.025, 2.589, 6.507], [7.692, 4.776, 2.545], [9.518, 0.43, 5.119], [7.188, 8.158, 9.257], [3.497, 0.332, 3.067], [5.807, 3.875, 6.213], [8.426, 3.684, 7.819], [9.724, 10.338, 7.536], [9.466, 7.068, 1.744], [9.925, 8.898, 9.757], [0.492, 2.447, 3.713], [8.907, 6.017, 9.545], [1.663, 0.231, 5.228], [3.434, 3.921, 10.217], [0.689, 4.543, 9.335], [4.253, 8.21, 3.513], [8.233, 1.84, 2.325], [3.159, 2.932, 7.225], [6.781, 7.812, 3.162], [7.064, 9.918, 5.828], [8.775, 8.177, 7.195], [6.196, 5.954, 0.674], [7.86, 5.871, 5.519], [3.386, 9.123, 5.971], [4.637, 0.711, 5.772], [1.247, 8.066, 7.756], [9.042, 1.651, 9.685]]}}, "run_times": ["melt and quench on the learned potential PET-MAD-S 1.6 (with VASP's single points, to correct its pressure), 6 runs (100 atoms): 2,156 to 4,831 s each on 16 vCPUs (AMD EPYC, Intel Xeon).", "r²SCAN+rVV10 relaxation in VASP, 6 runs (100 atoms): 606 to 3,356 s each on 16 vCPUs (AMD EPYC).", "r²SCAN response to a field in VASP, 4 runs (100 atoms): 845 to 2,008 s each on 16 vCPUs (AMD EPYC, Intel Xeon).", "r²SCAN+rVV10 force constants in VASP, 4 runs (100 atoms): 677 to 1,223 s each on 16 vCPUs (AMD EPYC).", "r²SCAN+rVV10 elastic constants in VASP, 6 runs (100 atoms): 1,008 to 1,517 s each on 16 vCPUs (AMD EPYC, Intel Xeon).", "HSE06 levels in VASP, 4 runs (100 atoms): 142 to 297 s each on 16 vCPUs (AMD EPYC, Intel Xeon).", "r²SCAN optical spectrum in VASP, 4 runs (100 atoms): 1,042 to 1,911 s each on 16 vCPUs (AMD EPYC)."]}